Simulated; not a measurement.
{"formula": "PdP2", "space_group": "C2/c", "property": "band gap under pressure", "method": {"name": "r²SCAN, from cells of slightly less and more volume with the shape and atoms relaxed, at 0 K", "program": "dft", "known_error": "In our tests of r²SCAN on nine mostly stiff crystals without moments, the gap's dE/d ln V was on average 1.0 eV from the measured one and its dE/dP 7 meV per GPa, though a soft crystal's error per GPa can be many times that."}, "structure": {"cell": {"a": 6.895, "b": 5.864, "c": 5.887, "beta": 121.67}, "sites": [["Pd", "4c", 0.25, 0.25, 0], ["P", "8f", 0.1862, 0.1241, 0.334]], "relaxed_in": "r²SCAN", "starting_structure": "a calculated one from the Materials Project"}, "values": {"gap_slope_with_pressure_meV_per_GPa": -24.6, "gap_slope_with_log_volume_eV": 2.63, "least_direct_gap_slope_with_log_volume_eV": 3.85, "hydrostatic_bulk_modulus_GPa": 107}, "ground_state": {"method": "r²SCAN", "program": "dft", "energy_above_hull_meV_per_atom": 0, "band_gap_eV": 0.56, "magnetic_order": "none"}, "notes_on_the_results": {"notes": ["With 2% less and more volume (steps of 0.02 in ln V), and the shape and atoms relaxed, the pressure changes by +2.23 and −2.05 GPa, which is a bulk modulus of 107 GPa. Each 1% of volume changes a by 0.60%, b by 0.14% and c by 0.17%, and the angles too.", "The r²SCAN gap changes by −54 meV when squeezed and by +51 meV when stretched, so dE/d ln V is 2.63 eV and dE/dP is −24.6 meV per GPa.", "The least direct gap changes by −79 meV when squeezed and by +75 meV when stretched, so its dE/d ln V is 3.85 eV and its dE/dP is −36.0 meV per GPa.", "The remaining notes are on the crystal's structure and ground state.", "At its size, the gap in r²SCAN is typically 20 to 40% too narrow, by our tests, and can be under half the real one."]}, "run_times": {"this_property": ["r²SCAN relaxation in a fixed cell, 7 runs (6 atoms, 384 k-points): from 4 s (1 step) to 10 s (2 steps) on 16 vCPUs, summing to 47 s.", "r²SCAN single point with band energies, 3 runs (6 atoms, bands at 93 k-points): from 6 s (245 k-points) to 6 s (216 k-points) on 4 vCPUs (AMD EPYC), summing to 18 s.", "Together these used 14 vCPU-minutes."]}}